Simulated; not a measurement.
{"formula": "La3CrN5", "space_group": "I4/mcm", "property": "surface energy and band edges", "of": {"face": "(1 0 0)", "termination": "La, with 2 N at 1.26 Å beneath it as cut"}, "method": {"name": "r²SCAN on a slab, with HSE06 for the band edges that are marked so", "program": "dft", "known_error": "In our tests on ten faces, ionisation energies were on average 0.4 eV off in HSE06 and 0.8 in r²SCAN, and up to 1.1 and 1.7 too low (MgO), and seven faces' affinities 0.3 and 0.4 eV off on average, and up to 0.9 and 1.2; the surface energy is untested."}, "notes": ["The cut isn't flat, but goes round some atoms.", "The cut breaks 36.2 La–N (2.53 to 2.85 Å) bonds per nm², besides 25.8 La–La (3.40 to 3.79 Å) contacts, for the two new faces together.", "The slab is bare and stoichiometric. A learned potential (PET-OMat) chose its cut and starting positions, from which r²SCAN relaxed it, with its middle held. A reconstruction may have been missed."], "caution": "Some of these results are doubtful; see the notes after them.", "values": {"surface_energy_J_per_m2": 1.14, "ionisation_energy_eV": 1.74, "electron_affinity_eV": 1.04, "ionisation_energy_hse06_eV": 2.01, "electron_affinity_hse06_eV": 0.76, "gap_at_face_eV": 0.7, "tensile_surface_stress_averaged_over_directions_N_per_m": 1.1, "outer_atoms_move_out_from_slab_middle_A": {"La": -0.35}}, "structure": {"cell": {"a": 6.866, "c": 11.27}, "sites": [["La", "4a", 0, 0, 0.25], ["La", "8h", 0.1749, 0.6749, 0], ["Cr", "4b", 0, 0.5, 0.25], ["N", "4c", 0, 0, 0], ["N", "16l", 0.1412, 0.6412, 0.3428]], "relaxed_in": "r²SCAN", "starting_structure": "a calculated one from the Alexandria database", "slab": {"atoms": 90, "thickness_A": 17.2, "surface_cell": {"a": 6.87, "b": 11.27, "gamma": 90.0}}}, "ground_state": {"method": "r²SCAN", "program": "dft", "energy_above_hull_meV_per_atom": 0, "magnetic_order": "none"}, "notes_on_the_results": {"notes": ["The ionisation energy lies outside the usual range, so it may be wrong.", "The surface stress isn't converged with thickness: a thinner slab gives 1.4 N/m.", "The remaining notes are on the crystal's structure and ground state.", "At its size, the gap in r²SCAN is typically 20 to 40% too narrow, by our tests, and can be under half the real one."]}, "run_times": {"this_property": ["The learned potential PET-OMat, first guess at the structure, which DFT may not use (18 atoms): 7 s on 4 vCPUs (AMD EPYC).", "The learned potential PET-OMat, screening and relaxations of candidate slabs, 3 runs (at most 128 atoms): from 2.2 min (1 face) to 7.0 min (12 faces) on 16 vCPUs (AMD EPYC), summing to 12 min.", "r²SCAN relaxation in a fixed cell, 6 runs (cell with vacuum): from 46 s (54 atoms, 8 k-points, 6 steps) to 2.0 min (90 atoms, 9 k-points, 7 steps) on 16 vCPUs, summing to 7.7 min.", "r²SCAN single point, 10 runs: from 26 s (54 atoms, 6 k-points, cell with vacuum) to 2.0 min (108 atoms, 12 k-points, cell with vacuum) on 16 vCPUs (Intel Xeon), summing to 8.8 min.", "r²SCAN single point, 2 runs (18 atoms): 44 s (150 k-points) and 51 s (120 k-points) on 4 vCPUs (Intel Xeon).", "r²SCAN single point with band energies, 3 runs (cell with vacuum): from 2.7 min (90 atoms, 12 k-points, bands at 17 k-points) to 3.3 min (108 atoms, 12 k-points, bands at 17 k-points) on 16 vCPUs (Intel Xeon), summing to 8.7 min.", "r²SCAN single point with band energies (18 atoms, 75 k-points, bands at 1 k-point): 19 s on 4 vCPUs (Intel Xeon).", "HSE06 single point with band energies (18 atoms, 75 k-points, bands at 3 k-points): 31 s on 16 vCPUs (Intel Xeon).", "HSE06 single point, 3 runs (6 k-points, cell with vacuum): from 3.5 min (54 atoms) to 9.7 min (72 atoms) on 16 vCPUs (Intel Xeon), summing to 17 min.", "Together these used 15 vCPU-hours.", "These runs were for 3 cuts of its faces together."]}}